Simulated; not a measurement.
{"formula": "C20H8F12N2O8Ru2", "space_group": "P-1", "property": "effective masses", "method": {"name": "r²SCAN+rVV10 without spin–orbit coupling or phonons, as the bare bands' conductivity masses, averaged over each edge's carriers at 300 K", "program": "The DFT code and BoltzTraP2 26.3.1"}, "notes": ["A carrier's mass is the harmonic mean over directions.", "The distance to the next band is the least at one k-point, among the states within 0.1 eV of the edge.", "The moments are held in their order, which a real crystal may have lost at 300 K. Another order, even of nearly the same energy, can halve or double a heavy mass.", "Values are capped at 50 mₑ. A heavier mass is only rough, and the interpolation's noise can make it far too light.", "The remaining notes are on the crystal's structure and ground state.", "Without a U, the gap in r²SCAN+rVV10 of a compound with moments on an open d shell can be several times too narrow.", "r²SCAN+rVV10 can choose the wrong magnetic order, or give one to a crystal that really has none."], "caution": "Some of these results are doubtful; see the notes after them.", "values": {"electron_mass_mₑ": 3.9, "electron_masses_by_direction_mₑ": {"at 2° from [011]": 1.4, "at 2° from the normal to the bc plane": 13, "at 2° from [01−1]": "over 50"}, "electron_density_of_states_mass_mₑ": 6.0, "effective_density_of_conduction_states_at_300_K_per_cm3": 3.7e+20, "distance_to_the_next_conduction_band_of_its_spin_eV": 0.19, "hole_mass_mₑ": "over 50", "hole_masses_by_direction_mₑ": {"at 12° from the normal to the ab plane": "over 50", "at 12° from b": "over 50", "at 4° from the normal to the bc plane": "over 50"}, "hole_density_of_states_mass_mₑ": 16, "effective_density_of_valence_states_at_300_K_per_cm3": 1.6e+21, "distance_to_the_next_valence_band_of_its_spin_eV": 0.46}, "structure": {"cell": {"a": 8.387, "b": 8.638, "c": 8.975, "alpha": 112.41, "beta": 92.35, "gamma": 91.3}, "sites": [["N", "2i", 0.0143, 0.3852, 0.3388], ["H", "2i", 0.2324, 0.629, 0.8551], ["H", "2i", 0.2958, 0.2559, 0.2846], ["H", "2i", 0.4789, 0.477, 0.7758], ["H", "2i", 0.5118, 0.2929, 0.4893], ["Ru", "2i", 0.0017, 0.1317, 0.1013], ["C", "2i", 0.1167, 0.8746, 0.2032], ["C", "2i", 0.1197, 0.5298, 0.6155], ["C", "2i", 0.1354, 0.4157, 0.451], ["C", "2i", 0.1739, 0.8044, 0.3291], ["C", "2i", 0.2468, 0.5483, 0.731], ["C", "2i", 0.2789, 0.0696, 0.9143], ["C", "2i", 0.2813, 0.3346, 0.4091], ["C", "2i", 0.3831, 0.4628, 0.6864], ["C", "2i", 0.4013, 0.3567, 0.5235], ["C", "2i", 0.4389, 0.1119, 0.8577], ["O", "2i", 0.0937, 0.7724, 0.06], ["O", "2i", 0.094, 0.0286, 0.2578], ["O", "2i", 0.2206, 0.9248, 0.836], ["O", "2i", 0.2211, 0.1836, 0.0304], ["F", "2i", 0.0489, 0.7867, 0.4111], ["F", "2i", 0.2375, 0.6549, 0.2604], ["F", "2i", 0.2823, 0.9083, 0.435], ["F", "2i", 0.4159, 0.1279, 0.7163], ["F", "2i", 0.4585, 0.0117, 0.1634], ["F", "2i", 0.5088, 0.2536, 0.9632]], "relaxed_in": "r²SCAN+rVV10", "starting_structure": "a measured one from the Crystallography Open Database"}, "ground_state": {"method": "r²SCAN+rVV10", "program": "dft", "energy_above_hull_meV_per_atom": 226, "magnetic_order": "antiferromagnetic"}, "notes_on_the_results": {"notes": ["Electrons: 1.44 mₑ at 2° from [011], 13.3 at 2° from the normal to the bc plane and 23000 at 2° from [01−1], with a harmonic mean of 3.90. Their density-of-states mass, with all bands and valleys, is 5.96 mₑ. At the edge's own wavevector, the next band of its spin lies 0.34 eV higher. Among the states within 0.1 eV of the edge, that vertical distance falls to about 0.19 eV.", "Holes: 22000 mₑ at 12° from the normal to the ab plane, 76000 at 12° from b and over 100000 at 4° from the normal to the bc plane, with a harmonic mean of 44000. Their density-of-states mass, with all bands and valleys, is 16.1 mₑ. At the edge's own wavevector, the next band of its spin lies 0.46 eV lower. Among the states within 0.1 eV of the edge, that vertical distance is no smaller.", "The gap of these bands, 0.53 eV, is well under HSE06's, 1.72, so their edges may be other states than the real ones, or have other shapes.", "The magnetic cell is twice as large as the crystal's primitive cell. That folds the bands, so the next band can be the same one, brought from another wavevector.", "A check of the slopes at some points suggests that the interpolation makes the holes about 7% too light.", "The remaining notes are on the crystal's structure and ground state.", "The ground state leaves out spin–orbit coupling, which is strong on Ru, and can change or remove the moments, and with them the order and any gap."], "on_the_method": {"known_error": "We have no test on magnets or on bands as narrow as its electrons' and holes', whose masses depend strongly on the functional, and whose real carriers often hop as small polarons."}}, "run_times": {"this_property": ["r²SCAN+rVV10 single point with band energies, 6 runs (104 atoms, 36 k-points, spin-polarised): from 1.8 min (bands at 2 k-points) to 15 min (bands at 320 k-points) on 16 vCPUs (AMD EPYC), summing to 43 min.", "BoltzTraP2, band interpolation and Boltzmann transport (104 atoms, 10 bands, 437 irreducible k-points): 3 s on 4 vCPUs (Intel Xeon).", "Together these used 12 vCPU-hours."]}}